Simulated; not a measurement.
{"formula": "LaInBi2", "space_group": "P4/mmm", "property": "electric field gradients and quadrupole couplings", "method": {"name": "r²SCAN+rVV10", "program": "dft", "known_error": "In our tests on 74 crystals, 83 quadrupole couplings of various elements lay typically 10% from the measured ones, and within 25% four times in five, though small ones can be far off."}, "notes": ["The gradients are for atoms at rest. Vzz is the tensor's principal value of largest size. A coupling is the size of eQVzz/h, for the isotope's tabulated quadrupole moment Q (Stone, IAEA, INDC(NDS)-0833, 2021, and for Bi arXiv:2503.19488). The gradients are calculated with harder PAW data than usual, which can change the gradients at elements other than Bi by about a tenth.", "Spin–orbit coupling is left out, which can move the gradients at and beside In and Bi. In our tests it moved some heavy elements' by next to nothing, and Bi's in Bi₂Se₃ by over half."], "caution": "Some of these results are doubtful; see the notes after them.", "values": {"sites": {"La": {"Vzz_1e21_V_per_m2": -3.94, "asymmetry": 0.0, "isotope": "139La", "quadrupole_coupling_size_MHz": 19.6, "highest_NQR_line_MHz": 4.21}, "In": {"Vzz_1e21_V_per_m2": 6.85, "asymmetry": 0.0, "isotope": "115In", "quadrupole_coupling_size_MHz": 128, "highest_NQR_line_MHz": 21.3}, "Bi": {"Vzz_1e21_V_per_m2": 70.0, "asymmetry": 0.0, "Vzz_axis": "at right angles to c", "isotope": "209Bi", "quadrupole_coupling_size_MHz": 714, "highest_NQR_line_MHz": 119}}}, "structure": {"cell": {"a": 5.07, "c": 4.601}, "sites": [["La", "1a", 0, 0, 0], ["In", "1c", 0.5, 0.5, 0], ["Bi", "2e", 0, 0.5, 0.5]], "relaxed_in": "r²SCAN+rVV10", "starting_structure": "a calculated one from the Alexandria database"}, "ground_state": {"method": "r²SCAN+rVV10", "program": "dft", "energy_above_hull_meV_per_atom": 30, "magnetic_order": "none"}, "notes_on_the_results": {"notes": ["Among the atoms of Bi, Vzz lies along 2 different directions.", "By Löwdin's projections, Bi's p orbital along the axis of Vzz holds 0.92 electrons, and the two across it 1.16 each on average. These counts move charge from anions to cations, so they compare only between sites with like neighbours, and to about 0.03 electron. In our tests such counts followed large changes of a gradient, but not always those of about 10%.", "At La and In, a coarser mesh of k-points may change the gradient by up to a quarter, or by 0.04 × 10²¹ V/m² where it is small.", "The remaining notes are on the crystal's structure and ground state.", "Another structure of this formula, one built by analogy with a form of LaGaBi₂, in space group P6/mmm, lies 22 meV per atom below the crystal."]}, "run_times": {"this_property": ["r²SCAN+rVV10 single point with electric field gradients, 2 runs (4 atoms, 800 eV cutoff): 24 s (3,380 k-points) and 54 s (8,228 k-points) on 16 vCPUs (AMD EPYC).", "r²SCAN+rVV10 single point (4 atoms, 1,764 k-points): 26 s on 4 vCPUs (AMD EPYC).", "Together these used 23 vCPU-minutes."]}}